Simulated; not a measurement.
{"formula": "Ta6Mo2Os", "space_group": "C2/m", "property": "Mössbauer parameters", "of": {"nucleus": "189Os"}, "method": {"name": "r²SCAN", "program": "dft", "known_error": "These runs use's own PAW data, which differ from the ground state's."}, "notes": ["The parameters are for atoms at rest. Velocities are for the γ ray of 36.2 keV. The coupling is eQVzz, for the ground level's tabulated quadrupole moment Q of +860 mb (Stone, IAEA, INDC(NDS)-0833, 2021).", "The isomer shift is against a source of ¹⁸⁹Ir, from the density at the nucleus by a straight line that is fitted to the measured shifts of 5 sites. So few sites, none of them in an alloy, make the known error itself unsure, and three of them are complex ions, which we calculated in salts of our own choice. We haven't compared this nucleus's calculated couplings with measured ones.", "Spin–orbit coupling is left out, which can move the gradients at and beside Ta and Os. In our tests it moved some heavy elements' by next to nothing, and Bi's in Bi₂Se₃ by over half."], "values": {"sites": {"Os": {"isomer_shift_mm_per_s": -1.13, "quadrupole_coupling_mm_per_s": 3.73, "Vzz_1e21_V_per_m2": 5.23, "asymmetry": 0.08, "Vzz_axis": "at 55° to its shortest bond (to Ta)"}}}, "structure": {"cell": {"a": 13.381, "b": 4.538, "c": 5.416, "beta": 112.52}, "sites": [["Ta", "4i", 0.1135, 0, 0.5467], ["Ta", "4i", 0.2202, 0, 0.1215], ["Ta", "4i", 0.447, 0, 0.2135], ["Mo", "4i", 0.3349, 0, 0.6689], ["Os", "2a", 0, 0, 0]], "relaxed_in": "r²SCAN", "starting_structure": "a guess, made by putting other elements into another crystal's structure, and relaxing or resizing it with learned potentials"}, "ground_state": {"method": "r²SCAN", "program": "dft", "energy_above_hull_meV_per_atom": 0, "magnetic_order": "none"}, "notes_on_the_results": {"notes": ["By Löwdin's projections in the DFT code, Os's d orbitals hold 6.93 electrons, and dxy + dx²−y² − (dxz + dyz)/2 − dz² is +0.03, with z along the axis of Vzz. These counts move charge from anions to cations, so they compare only between sites with like neighbours, and to about 0.03 electron. A positive imbalance makes Vzz more positive, but uneven p orbitals, which aren't counted, often outweigh it."]}, "run_times": {"this_property": ["r²SCAN single point with electric field gradients (9 atoms, 2,808 k-points): 78 s on 16 vCPUs (Intel Xeon).", "r²SCAN single point with electric field gradients on a coarser k-mesh as a check (9 atoms, 1,296 k-points): 5.1 min on 4 vCPUs (Intel Xeon).", "r²SCAN single point (9 atoms, 576 k-points): 17 s on 16 vCPUs (Intel Xeon).", "Together these used 46 vCPU-minutes."]}}